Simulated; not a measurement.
{"title": "F₂ breaking the Si–Si back bond of (*Si)(*SiF)SiF₂, on Si(110), with one F on each top Si atom (after 1 F₂)", "sort": "cleavage of a back bond", "process": "chemical etching, by neutral molecules or atoms in a vacuum, with no ions, light or solvent", "equation": "(*Si)(*SiF)SiF₂ + F₂(g) → (*SiF)SiF₃ + *SiF", "notation": "A star marks an atom that is bound to the rest of the solid, a dot a dangling bond, and (g) one molecule or atom in the gas.", "surface": "Si(110), with one F on each top Si atom. It was made from the H-ended face, with F in place of each H. The surface had already been through (*Si)(*SiF)₂SiF + F₂(g) → (*Si)(*SiF)SiF₂ + *SiF₂. Each earlier step gave the lowest such product that a search found, whatever its barrier.", "molecules": ["F₂, fluorine"], "series": [{"series": "A molecule breaks one of a surface atom's bonds (the proton's relay: none; the surface: Si(110), with one F on each top Si atom; the site: 1; the bond: to *Si (a back bond); the atom's end groups: F₂; the atom's bonds to the solid: 2; the earlier steps: 1 × F₂)", "what_changes": "the etchant", "here": "F₂"}, {"series": "A molecule breaks one of a surface atom's bonds (the etchant: F₂; the proton's relay: none; the surface: Si(110), with one F on each top Si atom; the site: 1; the atom's end groups: F₂; the atom's bonds to the solid: 2; the earlier steps: 1 × F₂; the kind of bond: one to the solid)", "what_changes": "the bond", "here": "to *Si (a back bond)"}, {"series": "A molecule breaks one of a surface atom's bonds (the etchant: F₂; the proton's relay: none; the atom's end groups: F₂; the atom's bonds to the solid: 2; the earlier steps: 1 × F₂; the kind of bond: one to the solid)", "what_changes": "the surface and its site, and where an atom has unlike bonds the one that breaks", "here": "Si(110), with one F on each top Si atom; site 1; (*Si)(*SiF)SiF₂; bond to *Si (a back bond)"}, {"series": "A molecule breaks one of a surface atom's bonds (the etchant: F₂; the proton's relay: none; the surface: Si(110), with one F on each top Si atom; the site: 1; the atom's end groups at first: F; the kind of bond: one to the solid; the earlier steps' gas: F₂)", "what_changes": "the number of earlier steps on that atom, and where an atom has unlike bonds the one that breaks", "here": "1, (*Si)(*SiF)SiF₂, bond to *Si (a back bond)"}], "method": {"slab": "The slab was cut from the bulk crystal, with 5 atomic layers and an H-capped back. The lowest layer and its H are held. For this record DFT relaxed all but the 24 held atoms of the slab's 86 (Si₆₀H₁₂F₁₄), in a periodic cell of 11.53 by 10.87 Å at 90° (1.25 nm²) that is 25 Å high. The cell's sides and the held atoms' places were set beforehand, with our DFT code, another plane-wave PAW code.", "dft": "Plane-wave PAW DFT in VASP 6.6.1, with a cutoff of 500 eV, a 2×2 mesh of k-points shifted from Γ by 0.5 and 0.5 of a step, Gaussian smearing of 0.01 eV and a dipole correction. Each gas is one molecule in a box, at the same cutoff. The PAW datasets are VASP's F_GW_new, H_GW and Si, whose projectors are applied in real space on slabs. Structures were converged on r²SCAN+rVV10's own forces, to 0.03 eV/Å unless a doubt says otherwise, by our optimiser, in which a learned potential only chooses the next point. Each energy is then a single point from a fresh start, with its total moment held at a whole number. Where a closed shell on a slab had orbitals that polarise easily, or a narrow gap, a start with opposed moments was tried too, and a triplet if that won, if the gap was narrow or, in r²SCAN+rVV10, if one atom had filled and empty levels close together. A molecule with a small gap was tried at other total moments. Other methods began from r²SCAN+rVV10's moments, and on a slab kept an open shell's total. The lowest state is given, and that search can miss a lower one. The values in HSE06-D3(BJ), rev-vdW-DF2 and RPBE are such single points on r²SCAN+rVV10's structures, and not those methods' own minima or saddles. RPBE has no dispersion term, so can put a state that dispersion binds, as it does a large adsorbed molecule, far too high. Short launches in RPBE start each run, seed its spins, and print the charges of r²SCAN+rVV10's orbitals, which they then hold still. Their energies and forces, of which VASP can warn, aren't used. HSE06's exact exchange is on VASP's coarser grid (PRECFOCK = Fast), which by an estimate puts about 1% of such cases off by 0.02 to 0.05 eV, or over 10% of a small value.", "search": "Paths were searched with the potential PET-MAD (PET-MAD-S 1.6, learned from r²SCAN without spin), with D3(BJ) added. From 1 choice of reacting atoms it relaxed 80 poses with the bonds half made, tried to climb from 16 of them to saddles, and drove the bonds from 26 other starts, and found 0 paths. A path, or another reaction altogether, may exist. Beside those counts, a second search from 40 new starts, with another learned potential, offered DFT no further path. Paths that begin after some other reaction were refused. That was so for 13 of the first search's tries, so another reaction may come first. Products with no other broken bond were also sought from every side of the bond. A further try sought open lines along which to lead the etchant to the bond, but none looked promising in PET-MAD, so DFT followed none.", "zero_point_terms": "They are harmonic, from the vibrations of 10 atoms at and around the reacting bonds, with all the others held. DFT's are from central differences of 0.03 Å, which soften the turning of an X–H, so that a free H₂'s or HF's reads up to about 200i cm⁻¹. "}, "known_errors": ["Where 17 saddles from the same search were set against experiments, mostly for small molecules on silicon and metals, r²SCAN+rVV10's energy from the gas was off by 0.38 eV on average (70% of their mean size), and too low in 16. Against seven measured activation energies of eliminations from silanes, halodisilanes and germanes in the gas, r²SCAN+rVV10 with zero-point terms was off by 0.18 eV on average (8%), and missed our mark on the changes between like reactions (0.28 eV off, or about 100% of their mean size). On those molecules ωB97M-V (7%) and CCSD(T) (5%) met our marks. The highest step of one atom's removal didn't predict the measured activation energies of eight whole etches of Si and SiO₂, and missed our mark. Three of those, all by halogens or their atoms, had a stage for which no path to a stable product was found, and the other five were off by 0.8 eV on average (about 80%). These checks, and any counts of repeated searches, are from calculations in our DFT code, another code. The quickest 26 of 28 steps that were searched afresh in both codes had the same sort of outcome, though in one a search found only a part of the path. Their r²SCAN+rVV10 barriers and other energies differed by a mean 0.018 eV (under 2%), and by at most 0.05 eV but for two reaction energies (0.13 and 0.28 eV), whose searches probably found different products. The other 2 weren't compared.", "In a random 44 steps with a whole barrier, a harder search from another seed moved that by a mean 0.04 eV (3%), and lowered no highest saddle by over 0.05 eV, but in two it found only a barrier 0.3 or 0.5 eV (5 or 48%) higher. Of eight with a partial or stray path, it lowered one by 1.05 eV (75% of those barriers' mean). Of 11 with no barrier, it gave a saddle in one. ", "Energies are electronic ones, extrapolated to no smearing, with no zero-point, thermal or entropy terms and no spin–orbit coupling. They hold for this slab and coverage, and the slab's size wasn't varied for this case.", "A surface that earlier steps prepared may not be in its lowest form. ", "An earlier step can leave the site far uphill, by up to 4 eV on diamond and SiC and about 1 eV on H-ended (110) faces of Si and Ge. The next step can relieve that strain, which may then be half or more of its reaction energy."], "doubts": ["In this step both of the molecule's halves form new bonds. A step in which one atom is taken and the rest escapes as a radical wasn't searched, and may be easier."], "reacting_bonds": {"mechanism_searched": "The reacting Si atom gains F, and the Si atom from which it parts gains F.", "where_the_product's_search_began": "directly", "bonds_to_form": ["Si49–F87", "Si46–F88"], "bonds_to_break": ["F87–F88", "Si49–Si46"]}, "outcome": "No path for this step was found, so the barrier is unknown. The search ended thus: “The search with the potential found no path.” The product is the lowest that a separate search with the potential found, relaxed by DFT.", "values": [{"quantity": "barrier", "definition": "No path was found.", "eV": null}, {"quantity": "reaction energy", "definition": "The energy of the surface after the step less that of the reactants apart. It's negative where the step releases energy.", "eV": {"r²SCAN+rVV10": -8.51, "HSE06-D3(BJ)": -8.25, "rev-vdW-DF2": -8.08, "RPBE": -7.98}, "agreement": "The slab's 3 methods with dispersion agree on the sign, and span 0.43 eV, or 5% of r²SCAN+rVV10's value. RPBE, without dispersion, has the same sign as r²SCAN+rVV10.", "zero_point_term_to_add_eV": {"r²SCAN+rVV10": 0.07}}], "states": {"about": "All of these are r²SCAN+rVV10's, unless a key names another method. An atom's number is its place in the cell, and a bonded neighbour is any atom within about 1.3 times the sum of the covalent radii, which at a saddle can be a mere contact. Energies count from the surface before the step, with any arriving gas far away. A slab's gap and edges are those of the whole thin slab at its k-points, surface states and underside included, so they aren't the material's own. Those points omit Γ, so they can overstate even the slab's gap, and serve only to compare states. Where a molecule has no bound empty level, its LUMO is a state of its box. The dipole is the whole cell's, and is positive where its positive end is on top. Bader's charges are left out where their basins were doubtful, and on a slab with covalent bonds between like atoms, where their signs can mislead. Hirshfeld's are on another scale, and are usually several times smaller. ", "in_order": [{"state": "the surface before the step", "is": "a minimum", "lengths_Å": {"Si49–Si46": 2.34}, "bonded_neighbours_Å": {"Si46": "Si49 2.34, Si28 2.35, Si39 2.35, Si37 2.36", "Si49": "F73 1.59, F85 1.60, Si46 2.34, Si56 2.36"}, "hirshfeld_charges_e": {"Si46": -0.02, "Si49": 0.32}, "gap_eV": {"r²SCAN+rVV10": 2.02, "HSE06-D3(BJ)": 2.45}, "band_edges_from_the_vacuum_eV": {"r²SCAN+rVV10": {"highest_filled": -7.08, "lowest_empty": -5.07}, "HSE06-D3(BJ)": {"highest_filled": -7.45, "lowest_empty": -4.99}}, "dipole_e_Å": -1.25}, {"state": "the arriving gas", "is": "a molecule of F₂", "lengths_Å": {"F87–F88": 1.4}, "bonded_neighbours_Å": {"F87": "F88 1.40", "F88": "F87 1.40"}, "hirshfeld_charges_e": {"F87": 0.0, "F88": 0.0}, "homo_lumo_gap_eV": {"r²SCAN+rVV10": 4.66, "HSE06-D3(BJ)": 7.13}}, {"state": "the surface after the step", "is": "a minimum", "energy_eV": -8.51, "lengths_Å": {"Si49–F87": 1.58, "Si46–F88": 1.62, "F87–F88": 4.67, "Si49–Si46": 5.02}, "bonded_neighbours_Å": {"Si46": "F88 1.62, Si37 2.34, Si28 2.34, Si39 2.35", "Si49": "F73 1.57, F85 1.57, F87 1.58, Si56 2.35", "F87": "Si49 1.58", "F88": "Si46 1.62"}, "hirshfeld_charges_e": {"Si46": 0.17, "Si49": 0.49, "F87": -0.17, "F88": -0.16}, "gap_eV": {"r²SCAN+rVV10": 2.0, "HSE06-D3(BJ)": 2.45}, "band_edges_from_the_vacuum_eV": {"r²SCAN+rVV10": {"highest_filled": -7.19, "lowest_empty": -5.19}, "HSE06-D3(BJ)": {"highest_filled": -7.57, "lowest_empty": -5.12}}, "dipole_e_Å": -1.35}]}, "structures": {"about": "Positions in Å of the reacting groups and the atoms that hold them, with the vacuum along +z. The minima and saddles are r²SCAN+rVV10's. The slab is periodic in its plane, so two bonded atoms may be printed a cell apart.", "the surface before the step": "Si28 5.76 4.08 11.04; Si37 3.80 1.28 13.01; Si39 7.68 1.35 12.95; Si46 5.72 2.64 12.90; Si49 5.40 3.62 15.00; Si56 3.88 5.43 14.91; F73 4.55 2.56 15.84; F85 6.79 3.54 15.77", "the surface after the step": "Si28 5.77 4.08 11.02; Si37 3.80 1.29 12.92; Si39 7.67 1.32 12.97; Si46 5.72 2.63 12.86; Si49 4.57 4.96 17.15; Si56 3.54 5.68 15.17; F73 5.48 6.01 17.90; F85 5.30 3.57 17.09; F87 3.28 4.78 18.05; F88 5.60 3.57 14.18"}, "run_times": ["search for the lowest product with the learned potential PET-MAD and D3(BJ), 2 runs (86 to 88 atoms): 288 to 341 s each on 16 vCPUs (AMD EPYC).", "relaxations with the learned potential PET-MAD and D3(BJ) (86 atoms): 200 s on 8 vCPUs (AMD EPYC).", "search for the step's paths with the learned potential PET-MAD and D3(BJ), 2 runs (88 atoms): 1,152 to 5,117 s each on 16 vCPUs (AMD EPYC).", "starts for a second search with the learned potential PET-MAD and D3(BJ), 2 runs (88 atoms): 344 to 394 s each on 8 vCPUs (AMD EPYC).", "searches for saddles and their ends with a learned potential, and not DFT, 2 runs (88 atoms): 33 to 106 s each on one shared H100.", "single points of a molecule or a capped cluster in HSE06-D3(BJ), ωB97M-V, r²SCAN+rVV10, in a triple-zeta basis, in PySCF, 2 runs (2 to 22 atoms): 13 to 233 s each on 8 vCPUs (AMD EPYC).", "single points of a molecule or a capped cluster in HSE06-D3(BJ), ωB97M-V, r²SCAN+rVV10, in a triple-zeta basis, in PySCF, 3 runs (24 atoms): 219 to 234 s each on 16 vCPUs (AMD EPYC).", "search for open lines to the bond with the learned potential PET-MAD and D3(BJ) (88 atoms): 689 s on 16 vCPUs (AMD EPYC).", "search for an intact product with the learned potential PET-MAD and D3(BJ) (88 atoms): 587 s on 16 vCPUs (AMD EPYC)."]}